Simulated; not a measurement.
{"formula": "C6H13NO4", "space_group": "P2/c", "property": "band gap", "method": {"name": "HSE06, without phonons or spin–orbit coupling, but for the values that name the coupling", "program": "dft"}, "notes": ["Coordinates of k are in the reciprocal axes of the conventional cell."], "caution": "The crystal's structure or ground state is in some doubt; see the notes after the results.", "values": {"band_gap_eV": 4.96, "gap_type": "indirect", "valence_top_at": "zone-boundary point k = (0.5, 0.5, 0)", "conduction_bottom_at": "zone-boundary point k = (0.5, 0, 0)", "least_direct_gap_eV": 5.07, "least_direct_gap_at": "zone-boundary point k = (0.5, 0, 0)", "band_gap_with_spin_orbit_eV": 4.96}, "structure": {"cell": {"a": 6.652, "b": 5.51, "c": 13.325, "beta": 117.97}, "sites": [["C", "4g", 0.0437, 0.3735, 0.0265], ["C", "4g", 0.3398, 0.2517, 0.8842], ["C", "4g", 0.3972, 0.0995, 0.8069], ["H", "2a", 0, 0, 0], ["H", "4g", 0.2211, 0.398, 0.838], ["H", "4g", 0.2605, 0.137, 0.9225], ["H", "4g", 0.2481, 0.0124, 0.7393], ["H", "4g", 0.3765, 0.3635, 0.6908], ["H", "4g", 0.4934, 0.3311, 0.9524], ["H", "4g", 0.4791, -0.0414, 0.6463], ["O", "4g", 0.0813, 0.1977, 0.5336], ["O", "4g", 0.2187, 0.3565, 0.1178], ["N", "2f", 0.5, 0.7494, 0.25]], "relaxed_in": "r²SCAN+rVV10", "starting_structure": "a measured one from the Crystallography Open Database"}, "ground_state": {"method": "r²SCAN+rVV10", "program": "dft", "energy_above_hull_meV_per_atom": 110, "band_gap_eV": 3.62, "magnetic_order": "none"}, "notes_on_the_results": {"notes": ["Spin–orbit coupling doesn't change the gap in r²SCAN on this structure, and so is taken not to change HSE06's.", "The remaining notes are on the crystal's structure and ground state.", "Its volume ends 8% smaller than in the measured structure from which it began. The calculation leaves out thermal and zero-point expansion.", "Learned potentials relaxed some other structures of this formula and put them higher, and DFT didn't calculate them, so one may still be lower."], "on_the_method": {"known_error": "In our tests on crystals other than halides to which it gave 4 to 6 eV, HSE06 missed 14 measured band gaps by 0.4 eV on average, nearly always too narrow, and 28 edges of absorption by as much, either way."}}, "run_times": {"this_property": ["HSE06 single point with band energies (48 atoms, 18 k-points, bands at 6 k-points): 31 s on 16 vCPUs (AMD EPYC).", "r²SCAN single point (48 atoms, 24 k-points): 13 s on 4 vCPUs (AMD EPYC).", "r²SCAN single point (48 atoms, 100 k-points): 11 s on 16 vCPUs (AMD EPYC).", "r²SCAN single point with band energies, 2 runs (48 atoms, 24 k-points): 10 s (bands at 43 k-points) and 11 s (bands at 56 k-points) on 16 vCPUs (AMD EPYC).", "r²SCAN+SOC single point with band energies (48 atoms, 24 k-points, with a search for the band edges over many further k-points): 23 s on 16 vCPUs (AMD EPYC).", "Together these used 24 vCPU-minutes.", "Of these, the runs added for a study of the band edges with spin–orbit coupling (methods run: r²SCAN, r²SCAN+SOC) used 16 vCPU-minutes.", "A calculation may also rest on runs that weren't added for it."]}}